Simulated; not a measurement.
{"formula": "CaZnSiO4·H2O", "space_group": "Cc", "property": "relaxed structure and formation energy", "method": {"name": "r²SCAN", "program": "dft", "known_error": "On oxides and halides in our tests, it missed measured formation enthalpies by 0.07 eV per atom and volumes by 1% on average. Its competing phases and elements may have used any of our builds. Put on one zero, their energies agreed within 0.13 meV per atom in nine of ten, but about one magnetic run in fifty ended in another state."}, "notes": ["The hull is built from a list of measured and predicted phases of these elements, in the same method. Most of those were relaxed by a learned potential and then loosely by DFT, which in a few left the potential's cell as it was.", "The formation energy leaves out zero-point energy, which matters with so much hydrogen.", "A label such as H1 counts that element's sites, in the structure's order.", "Our list of phases has no other structure of this formula, so none was compared.", "The gap in r²SCAN is typically 20 to 30% too narrow, by our tests."], "values": {"formation_energy_eV_per_atom": -2.292, "energy_above_hull_meV_per_atom": 0, "cohesive_energy_eV_per_atom": 5.0, "band_gap_eV": 4.34, "gap_is_direct": true, "least_direct_gap_eV": 4.34, "density_g_per_cm3": 3.35, "volume_Å3_per_atom": 10.68, "magnetic_order": "none", "dimensions_of_bonding": 3, "is_polar": true, "nearest_neighbours_Å": {"H–O": 0.99, "Si–O": 1.62, "Zn–O": 1.94, "Ca–O": 2.3}, "neighbours": {"Ca": "7 O at 2.30 to 2.74 Å", "Zn": "4 O (1 at 1.94, 1 at 1.96 and 2 at 1.97 Å) [ZnO₄, with angles of 95 to 128°]", "H1": "1 O at 0.99 Å, facing 1 O at 1.79 Å (O–H···O 171°)", "H2": "1 O at 1.00 Å, facing 1 O at 1.69 Å (O–H···O 174°)", "Si": "4 O (2 at 1.62, 1 at 1.64 and 1 at 1.66 Å) [SiO₄ tetrahedron]", "O1": "1 Si at 1.62 Å and 2 Ca at 2.33 and 2.35 Å", "O2 and O5": "1 Si at 1.62 to 1.64 Å, 1 Zn at 1.94 to 1.96 Å (Si–O–Zn 121 to 125°) and 1 Ca at 2.30 to 2.40 Å", "O3": "2 H at 0.99 and 1.00 Å (106° apart) and 2 Ca at 2.43 and 2.47 Å (Ca–O–Ca 93°)", "O4": "1 Si at 1.66 Å, 2 Zn at 1.97 Å and 1 Ca at 2.74 Å"}, "shortest_distances_of_other_pairs_Å": {"Zn–Si": 3.08, "Ca–Si": 3.14, "Zn–Zn": 3.27, "Ca–Zn": 3.32, "Ca–Ca": 3.55}, "lowest_mixture_of_other_formulas": [{"formula": "Ca2Si2O5(OH)2·H2O", "space_group": "Fdd2", "share_of_atoms": 0.8, "formation_energy_eV_per_atom": -2.442, "structure_is_from": "the Materials Project"}, {"formula": "ZnO", "space_group": "P6_3mc", "share_of_atoms": 0.2, "formation_energy_eV_per_atom": -1.636, "structure_is_from": "the Materials Project"}], "energy_above_that_mixture_meV_per_atom": -11}, "measured": ["Measured at an unlisted temperature: a = 5.090 Å, b = 15.829 Å, c = 5.386 Å and β = 103.26° (Venetopoulos and Rentzeperis, Zeitschrift für Kristallographie 144, 377, 1976; COD 9008260). The relaxed volume is 1.1% larger. In the measured cell, the relaxed fractional coordinates put every atom but H within 0.02 Å of its measured place, and every H within 0.27 Å. A measured place of H is often rough, above all where it was found with X-rays, which hardly see H and put it too near the atom that it is bonded to.", "Measured: density 3.33 g/cm³ (clinohedrite, specific gravity of mineral).", "Measured: density 3.33 g/cm³ (clinohedrite).", "Measured: volume 10.78 Å³/atom (diffraction).", "Measured: volume 10.56 Å³/atom (diffraction)."], "structure": {"cell": {"a": 5.111, "b": 15.859, "c": 5.413, "beta": 103.27}, "sites": [["Ca", "4a", 0, 0.0726, 0], ["Zn", "4a", 0.1545, 0.2495, 0.3603], ["H", "4a", 0.2994, 0.0826, 0.5793], ["H", "4a", 0.4717, 0.0125, 0.7533], ["Si", "4a", 0.1647, 0.3619, 0.8788], ["O", "4a", 0.2563, 0.4547, 0.8063], ["O", "4a", 0.2809, 0.3405, 0.1774], ["O", "4a", 0.293, 0.0418, 0.7153], ["O", "4a", 0.2911, 0.2927, 0.7068], ["O", "4a", 0.3365, 0.1438, 0.3112]], "relaxed_in": "r²SCAN", "before_relaxation": {"source": "a measured one from the Crystallography Open Database", "space_group": "Cc", "cell": {"a": 5.09, "b": 15.829, "c": 5.386, "beta": 103.26}, "sites": [["Ca", "4a", 0, 0.0724, 0], ["Zn", "4a", 0.152, 0.2493, 0.3616], ["H", "4a", 0.338, 0.084, 0.5866], ["H", "4a", 0.472, 0.014, 0.8036], ["Si", "4a", 0.1659, 0.3618, 0.8799], ["O", "4a", 0.2587, 0.4541, 0.8095], ["O", "4a", 0.2799, 0.3406, 0.1771], ["O", "4a", 0.2935, 0.0409, 0.718], ["O", "4a", 0.293, 0.2934, 0.7092], ["O", "4a", 0.3396, 0.1443, 0.3105]]}}, "notes_on_the_results": {"notes": ["DFT reaches this structure both by itself and after a learned potential has taken the relaxation's first steps. No distortion of lower symmetry was looked for, except any that an order of spins or orbitals brings, so the crystal may be unstable against one.", "Through its 7 O, Ca shares edges with 2 Ca, 2 Zn and 1 Si, and corners with 3 Si. Through its 4 O, Zn shares edges with 2 Ca, and corners with 2 Zn (Zn–O–Zn 112°) and 4 Si. Through its 4 O, Si shares an edge with 1 Ca, and corners with 3 Ca and 4 Zn.", "The formation energy is relative to fcc Ca, hcp Zn, H₂ molecules, diamond Si and O₂ molecules.", "The relaxed crystal is itself among the listed phases, one from the Materials Project, and the Materials Project or the COD lists a sample in its space group.", "No moments survive from a start with parallel spins.", "The band gap is direct, at Γ."]}, "run_times": {"relaxation_and_ground_state": ["r²SCAN single point, 2 runs (20 atoms, 48 k-points, spin-polarised): 19 to 22 s each on 4 vCPUs (AMD EPYC).", "r²SCAN single point (20 atoms, 216 k-points): 13 s on 16 vCPUs (AMD EPYC).", "r²SCAN relaxation, 2 runs (20 atoms): 10 s (36 k-points, 6 steps) and 12 s (48 k-points, 5 steps) on 16 vCPUs (AMD EPYC).", "r²SCAN single point with band energies (20 atoms, 48 k-points, bands at 96 k-points): 13 s on 16 vCPUs (AMD EPYC).", "r²SCAN single point with band energies (20 atoms, 48 k-points, bands at 5 k-points): 14 s on 4 vCPUs (AMD EPYC).", "Together these used 16 vCPU-minutes."]}}